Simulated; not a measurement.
{"formula": "TlNiIO6", "space_group": "P312", "property": "magnetocrystalline anisotropy and orbital moments", "method": {"name": "r²SCAN with spin–orbit coupling, by second variation with a local stand-in for r²SCAN's exchange–correlation kernel in the spins' response", "program": "dft", "known_error": "On 20 ferromagnetic metals in our tests, given their measured structures and orders, it had the measured easy direction for 15 and the anisotropy constant within a factor of two for 10, but another order can reverse its sign."}, "notes": ["These values belong to the calculated collinear order, which may well not be the real one, and another order would have others.", "The finest k-mesh has 1,536 points, with 125 empty bands and a smearing of 0.1 eV.", "The remaining notes are on the crystal's structure and ground state.", "Without a U, r²SCAN can turn an insulating oxide or halide with moments into a metal.", "r²SCAN can give a metal moments that are too large, or that the real one lacks, and can choose the wrong order."], "caution": "The crystal's structure or ground state is in some doubt; see the notes after the results.", "structure": {"cell": {"a": 5.148, "c": 4.744}, "sites": [["Tl", "1a", 0, 0, 0], ["Ni", "1d", "1/3", "2/3", 0.5], ["I", "1f", "2/3", "1/3", 0.5], ["O", "6l", 0.3731, 0.0176, 0.7233]], "relaxed_in": "r²SCAN", "starting_structure": "a calculated one from the Alexandria database"}, "values": {"anisotropy_constant_MJ_per_m3": null}, "ground_state": {"method": "r²SCAN", "program": "dft", "energy_above_hull_meV_per_atom": 0, "magnetic_order": "antiferromagnetic", "kind_of_order_is_decided_in_this_method": false}, "notes_on_the_results": {"notes": ["None of the figures below is given as a value, since it is an oxide or a halide that comes out as a metal, which is often false and then spoils the anisotropy.", "Spin–orbit coupling is added to the collinear state by second variation. In r²SCAN the spin moments within atomic spheres are Ni ±1.62, O ±0.04 μB.", "The easiest direction comes out as [1 0 0.43]. Spins along [120] cost 0.0011 meV per magnetic atom more, and along [−0.36 0 1], the hardest, 0.0626. The barrier between the first two is K = 0.0017 MJ/m³, to within about 0.0027 from the k-points and their smearing. The order has less symmetry than the crystal, and this is for the domain whose spins are reversed by the shortest step along [110] and kept by that along a.", "Orbital moments within atomic spheres, in second variation, with the spins along [1 0 0.43] and then along [120], and positive where parallel to the atom's spin: Ni 0.075 and 0.074 μB.", "In the calculated order, spins are parallel out to 4.74 Å, and opposed in 2/3 of the Ni–Ni pairs at 5.15 Å and in 2/3 at 7.00 Å. The real crystal's pattern can be another.", "The remaining notes are on the crystal's structure and ground state.", "The magnetic order is undecided, since the lowest states are too close to rank with confidence."]}, "run_times": {"this_property": ["r²SCAN single point with force-theorem magnetic anisotropy, 2 runs (18 atoms, 192 k-points, spin-polarised): 2.7 min and 13 min (1,536-point k-mesh for the non-self-consistent bands) on 16 vCPUs (Intel Xeon).", "pymatgen, Ewald sums of magnetic dipoles: 1 s on 4 vCPUs (Intel Xeon).", "Together these used 4.3 vCPU-hours."]}}